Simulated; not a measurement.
{"formula": "Mg2ZrN2", "space_group": "P-3m1", "property": "band gap", "method": {"name": "HSE06, without phonons or spin–orbit coupling", "program": "dft", "known_error": "In our tests HSE06 closed several narrow gaps, of up to 0.3 eV, and an optical one of 0.75 eV. A zero can also be false where the real crystal has a lower symmetry."}, "notes": ["The calculation keeps the crystal's symmetry, so it could miss a gap that needs orbitals or charges to order, or atoms to pair."], "values": {"band_gap_eV": 0.0}, "structure": {"cell": {"a": 3.19, "c": 7.717}, "sites": [["Mg", "2d", "1/3", "2/3", 0.3278], ["Zr", "1a", 0, 0, 0], ["N", "2d", "1/3", "2/3", 0.8348]], "relaxed_in": "r²SCAN+rVV10", "starting_structure": "a calculated one from the Alexandria database"}, "ground_state": {"method": "r²SCAN+rVV10", "program": "dft", "energy_above_hull_meV_per_atom": 97, "band_gap_eV": 0.0, "magnetic_order": "none"}, "run_times": {"this_property": ["HSE06 single point with band energies (5 atoms, 243 k-points, bands at 6 k-points): 56 s on 16 vCPUs (AMD EPYC)."]}}